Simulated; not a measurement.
{"series": "A free film of polar orthorhombic (Pca2₁) ZrO2 with (011) faces, 8 layers of cations thick, at its crystal's own lattice", "what_changes": "what cancels the polarisation's bound charge", "about": "These values are gathered from the members' own records, and the series may have further members that aren't given here. A pair of members is compared in the methods that have both. The methods disagree on it if two put it in opposite orders, each by more than any stated margin, and it's otherwise too close to tell if one is within that margin. Signs are counted likewise. A percentage is null where the mean size is within the margin. Agreement between methods doesn't show that they're right.", "quantities": [{"quantity": "the film's energy over the compound's usual crystal, in meV per cation", "methods_and_checks": [{"for": ["nothing"], "about": "Single points, in VASP unless another code is named, on r²SCAN+rVV10 structures that the learned potential PET-MAD searched, at 0 K with static nuclei. One-shot HSE06 is HSE06's energy and levels on r²SCAN+rVV10's orbitals, without self-consistency. r²SCAN+rVV10's bare surface energies, as means over Wulff shapes, against 17 measured on oxides, nearly all by calorimetry on powders: 28% off on average (our mark is 25%), and 7 are too large in size; the changes between them are 79% off (mark 50%), and 37 of 49 go the right way. This missed our marks. The measurements disagree too: monoclinic ZrO2 has 3.45 J/m² by its heat of solution (Radha et al., 2009), and 1.93 by that of adsorbing water (Drazin and Castro, 2015). r²SCAN+rVV10's shifts of the outer atoms, against 18 from diffraction on TiO2, Al2O3, MgO and ZnO: 64% off on average (our mark is 40%), and 12 are too large in size; 16 of 18 have the right sign. This missed our marks. A search with twice the effort, from another seed, found a lower form, by over 0.02 J/m², in 0 of 40 bare films that keep their phase. The largest gain was 0.00 J/m², or 0% of their mean surface energy. The records give the forms so found, but a film with no such start may have missed as much."}, {"for": ["1 × (O²⁻ added on the polarisation's positive face and O²⁻ taken off on its negative one)"], "about": "Single points, in VASP unless another code is named, on r²SCAN+rVV10 structures that the learned potential PET-MAD searched, at 0 K with static nuclei. One-shot HSE06 is HSE06's energy and levels on r²SCAN+rVV10's orbitals, without self-consistency. It hasn't been checked against measurements. A search with twice the effort, from another seed, found a lower form, by over 0.02 J/m², in 3 of 34 films with an ending or moved ions that keep their phase. The largest gain was 0.09 J/m², or 8% of their mean surface energy. The records give the forms so found, but a film with no such start may have missed as much."}], "members": [{"member": "nothing", "note": "A film that we count as having left this phase is 0.37 J/m² lower in r²SCAN+rVV10. Its faces have over 11 μC/cm² of uncancelled charge. Any faces with which it leaves its phase are passed over, so its faces needn't be those that it has at other thicknesses.", "r²SCAN+rVV10": 606.6, "r²SCAN": 548.9, "PBEsol": 516.7, "LDA": 572.0, "one-shot HSE06": 525.0, "HSE06": 524.7}, {"member": "1 × (O²⁻ added on the polarisation's positive face and O²⁻ taken off on its negative one)", "note": "A film that we count as having left this phase is 0.18 J/m² lower in r²SCAN+rVV10. Its faces have over 11 μC/cm² of uncancelled charge. Any faces with which it leaves its phase are passed over, so its faces needn't be those that it has at other thicknesses. The bare film that its change counts from is only metastable, 0.37 J/m² over one that has left the phase, in r²SCAN+rVV10. It seems to have split into two opposed polar domains, so no shift is given.", "r²SCAN+rVV10": 603.5, "r²SCAN": 551.6, "PBEsol": 521.9, "LDA": 584.3, "one-shot HSE06": 538.2, "HSE06": 538.1}], "agreement": {"margin": 3.0, "all methods": {"on_each_member's_sign": {"agree": 2, "disagree": 0}, "on_each_pair's_order": {"agree": 0, "disagree": 1}}, "r²SCAN against r²SCAN+rVV10": {"on_each_member's_sign": {"agree": 2, "disagree": 0}, "on_each_pair's_order": {"agree": 0, "disagree": 0, "too_close_to_tell": 1}, "mean_difference": -54.8, "mean_absolute_difference_as_percent_of_the_mean_size": 9.1, "mean_absolute_difference_in_changes_between_members_as_percent_of_their_mean_size": 187.1}, "PBEsol against r²SCAN+rVV10": {"on_each_member's_sign": {"agree": 2, "disagree": 0}, "on_each_pair's_order": {"agree": 0, "disagree": 1}, "mean_difference": -85.8, "mean_absolute_difference_as_percent_of_the_mean_size": 14.2, "mean_absolute_difference_in_changes_between_members_as_percent_of_their_mean_size": 267.7}, "LDA against r²SCAN+rVV10": {"on_each_member's_sign": {"agree": 2, "disagree": 0}, "on_each_pair's_order": {"agree": 0, "disagree": 1}, "mean_difference": -26.9, "mean_absolute_difference_as_percent_of_the_mean_size": 4.4, "mean_absolute_difference_in_changes_between_members_as_percent_of_their_mean_size": 496.8}, "one-shot HSE06 against r²SCAN+rVV10": {"on_each_member's_sign": {"agree": 2, "disagree": 0}, "on_each_pair's_order": {"agree": 0, "disagree": 1}, "mean_difference": -73.4, "mean_absolute_difference_as_percent_of_the_mean_size": 12.1, "mean_absolute_difference_in_changes_between_members_as_percent_of_their_mean_size": 525.8}, "HSE06 against r²SCAN+rVV10": {"on_each_member's_sign": {"agree": 2, "disagree": 0}, "on_each_pair's_order": {"agree": 0, "disagree": 1}, "mean_difference": -73.6, "mean_absolute_difference_as_percent_of_the_mean_size": 12.2, "mean_absolute_difference_in_changes_between_members_as_percent_of_their_mean_size": 532.3}}}, {"quantity": "the film's gap, in eV", "methods_and_checks": [{"for": ["nothing"], "about": "Single points, in VASP unless another code is named, on r²SCAN+rVV10 structures that the learned potential PET-MAD searched, at 0 K with static nuclei. One-shot HSE06 is HSE06's energy and levels on r²SCAN+rVV10's orbitals, without self-consistency. The crystals' ionisation energies in HSE06, one-shot or self-consistent, against 9 from photoemission on oxides and GaN: 7% off on average (our mark is 10%), and 3 are too large in size; the changes between them are 71% off (mark 50%), and 24 of 27 go the right way. This missed our marks. A search with twice the effort, from another seed, found a lower form, by over 0.02 J/m², in 0 of 40 bare films that keep their phase. The largest gain was 0.00 J/m², or 0% of their mean surface energy. The records give the forms so found, but a film with no such start may have missed as much. One-shot gaps are wider than self-consistent ones by 10% in TiO2, 32% in CeO2, and within 5% of them in our other compounds that had both."}, {"for": ["1 × (Cl⁻ added on the polarisation's positive face and H⁺ added on its negative one)", "1 × (F⁻ added on the polarisation's positive face and H⁺ added on its negative one)", "1 × (NH2⁻ added on the polarisation's positive face and H⁺ added on its negative one)", "1 × (O replaced by N on the polarisation's positive face and H⁺ added on its negative one)", "1 × (OH⁻ added on the polarisation's positive face and H⁺ added on its negative one)", "2 × (OH⁻ added on the polarisation's positive face and H⁺ added on its negative one)"], "about": "Single points, in VASP unless another code is named, on r²SCAN+rVV10 structures that the learned potential PET-MAD searched, at 0 K with static nuclei. One-shot HSE06 is HSE06's energy and levels on r²SCAN+rVV10's orbitals, without self-consistency. The crystals' ionisation energies in HSE06, one-shot or self-consistent, against 9 from photoemission on oxides and GaN: 7% off on average (our mark is 10%), and 3 are too large in size; the changes between them are 71% off (mark 50%), and 24 of 27 go the right way. This missed our marks. A search with twice the effort, from another seed, found a lower form, by over 0.02 J/m², in 3 of 34 films with an ending or moved ions that keep their phase. The largest gain was 0.09 J/m², or 8% of their mean surface energy. The records give the forms so found, but a film with no such start may have missed as much. With hydrogen on the faces, the levels depend on which of several nearly tied arrangements is lowest. In 33 of our first 94 watered films with several forms, those within 0.1 eV of each other differed by over 0.5 eV in the vacuum's step, and by up to 1.9 eV, or 30% of an ionisation energy. One-shot gaps are wider than self-consistent ones by 10% in TiO2, 32% in CeO2, and within 5% of them in our other compounds that had both."}, {"for": ["1 × (F⁻ added on the polarisation's positive face and O replaced by F on its negative one)", "1 × (O replaced by N on the polarisation's positive face and O replaced by F on its negative one)", "1 × (O²⁻ added on the polarisation's positive face and O²⁻ taken off on its negative one)", "2 × (F⁻ added on the polarisation's positive face and O replaced by F on its negative one)"], "about": "Single points, in VASP unless another code is named, on r²SCAN+rVV10 structures that the learned potential PET-MAD searched, at 0 K with static nuclei. One-shot HSE06 is HSE06's energy and levels on r²SCAN+rVV10's orbitals, without self-consistency. The crystals' ionisation energies in HSE06, one-shot or self-consistent, against 9 from photoemission on oxides and GaN: 7% off on average (our mark is 10%), and 3 are too large in size; the changes between them are 71% off (mark 50%), and 24 of 27 go the right way. This missed our marks. A search with twice the effort, from another seed, found a lower form, by over 0.02 J/m², in 3 of 34 films with an ending or moved ions that keep their phase. The largest gain was 0.09 J/m², or 8% of their mean surface energy. The records give the forms so found, but a film with no such start may have missed as much. One-shot gaps are wider than self-consistent ones by 10% in TiO2, 32% in CeO2, and within 5% of them in our other compounds that had both."}], "members": [{"member": "nothing", "note": "A film that we count as having left this phase is 0.37 J/m² lower in r²SCAN+rVV10. Its faces have over 11 μC/cm² of uncancelled charge. Any faces with which it leaves its phase are passed over, so its faces needn't be those that it has at other thicknesses.", "r²SCAN+rVV10": 2.87, "one-shot HSE06": 3.99, "HSE06": 3.73}, {"member": "1 × (Cl⁻ added on the polarisation's positive face and H⁺ added on its negative one)", "note": "The bare film that its change counts from is only metastable, 0.37 J/m² over one that has left the phase, in r²SCAN+rVV10.", "r²SCAN+rVV10": 3.82, "one-shot HSE06": 4.96, "HSE06": 4.71}, {"member": "1 × (F⁻ added on the polarisation's positive face and H⁺ added on its negative one)", "note": "The bare film that its change counts from is only metastable, 0.37 J/m² over one that has left the phase, in r²SCAN+rVV10.", "r²SCAN+rVV10": 3.83, "one-shot HSE06": 5.01, "HSE06": 4.8}, {"member": "1 × (F⁻ added on the polarisation's positive face and O replaced by F on its negative one)", "note": "The bare film that its change counts from is only metastable, 0.37 J/m² over one that has left the phase, in r²SCAN+rVV10.", "r²SCAN+rVV10": 3.93, "one-shot HSE06": 5.13, "HSE06": 4.92}, {"member": "1 × (NH2⁻ added on the polarisation's positive face and H⁺ added on its negative one)", "note": "The bare film that its change counts from is only metastable, 0.37 J/m² over one that has left the phase, in r²SCAN+rVV10.", "r²SCAN+rVV10": 3.02, "one-shot HSE06": 4.12, "HSE06": 3.91}, {"member": "1 × (O replaced by N on the polarisation's positive face and H⁺ added on its negative one)", "note": "The bare film that its change counts from is only metastable, 0.37 J/m² over one that has left the phase, in r²SCAN+rVV10.", "r²SCAN+rVV10": 3.7, "one-shot HSE06": 4.84, "HSE06": 4.65}, {"member": "1 × (O replaced by N on the polarisation's positive face and O replaced by F on its negative one)", "note": "The bare film that its change counts from is only metastable, 0.37 J/m² over one that has left the phase, in r²SCAN+rVV10.", "r²SCAN+rVV10": 3.75, "one-shot HSE06": 4.87, "HSE06": 4.77}, {"member": "1 × (OH⁻ added on the polarisation's positive face and H⁺ added on its negative one)", "note": "The bare film that its change counts from is only metastable, 0.37 J/m² over one that has left the phase, in r²SCAN+rVV10.", "r²SCAN+rVV10": 3.82, "one-shot HSE06": 5.01, "HSE06": 4.79}, {"member": "1 × (O²⁻ added on the polarisation's positive face and O²⁻ taken off on its negative one)", "note": "A film that we count as having left this phase is 0.18 J/m² lower in r²SCAN+rVV10. Its faces have over 11 μC/cm² of uncancelled charge. Any faces with which it leaves its phase are passed over, so its faces needn't be those that it has at other thicknesses. The bare film that its change counts from is only metastable, 0.37 J/m² over one that has left the phase, in r²SCAN+rVV10. It seems to have split into two opposed polar domains, so no shift is given.", "r²SCAN+rVV10": 3.65, "one-shot HSE06": 4.82, "HSE06": 4.58}, {"member": "2 × (F⁻ added on the polarisation's positive face and O replaced by F on its negative one)", "note": "A film that we count as having left this phase is 0.08 J/m² lower in r²SCAN+rVV10. Its faces have over 11 μC/cm² of uncancelled charge. The bare film that its change counts from is only metastable, 0.37 J/m² over one that has left the phase, in r²SCAN+rVV10. It seems to have split into two opposed polar domains, so no shift is given.", "r²SCAN+rVV10": 3.83, "one-shot HSE06": 5.0, "HSE06": 4.8}, {"member": "2 × (OH⁻ added on the polarisation's positive face and H⁺ added on its negative one)", "note": "A film that we count as having left this phase is 0.02 J/m² lower in r²SCAN+rVV10. Its faces have over 11 μC/cm² of uncancelled charge. The bare film that its change counts from is only metastable, 0.37 J/m² over one that has left the phase, in r²SCAN+rVV10. It seems to have split into two opposed polar domains, so no shift is given.", "r²SCAN+rVV10": 3.79, "one-shot HSE06": 4.92, "HSE06": 4.67}], "agreement": {"margin": 0.05, "all methods": {"on_each_member's_sign": {"agree": 11, "disagree": 0}, "on_each_pair's_order": {"agree": 36, "disagree": 1, "too_close_to_tell": 18}}, "one-shot HSE06 against r²SCAN+rVV10": {"on_each_member's_sign": {"agree": 11, "disagree": 0}, "on_each_pair's_order": {"agree": 41, "disagree": 0, "too_close_to_tell": 14}, "mean_difference": 1.15, "mean_absolute_difference_as_percent_of_the_mean_size": 31.6, "mean_absolute_difference_in_changes_between_members_as_percent_of_their_mean_size": 11.4}, "HSE06 against r²SCAN+rVV10": {"on_each_member's_sign": {"agree": 11, "disagree": 0}, "on_each_pair's_order": {"agree": 37, "disagree": 1, "too_close_to_tell": 17}, "mean_difference": 0.938, "mean_absolute_difference_as_percent_of_the_mean_size": 25.8, "mean_absolute_difference_in_changes_between_members_as_percent_of_their_mean_size": 17.9}}}, {"quantity": "the crystal's ionisation energy through the film's faces, as their mean, in eV", "methods_and_checks": [{"for": ["nothing"], "about": "Single points, in VASP unless another code is named, on r²SCAN+rVV10 structures that the learned potential PET-MAD searched, at 0 K with static nuclei. One-shot HSE06 is HSE06's energy and levels on r²SCAN+rVV10's orbitals, without self-consistency. The crystals' ionisation energies in HSE06, one-shot or self-consistent, against 9 from photoemission on oxides and GaN: 7% off on average (our mark is 10%), and 3 are too large in size; the changes between them are 71% off (mark 50%), and 24 of 27 go the right way. This missed our marks. A search with twice the effort, from another seed, found a lower form, by over 0.02 J/m², in 0 of 40 bare films that keep their phase. The largest gain was 0.00 J/m², or 0% of their mean surface energy. The records give the forms so found, but a film with no such start may have missed as much. One-shot gaps are wider than self-consistent ones by 10% in TiO2, 32% in CeO2, and within 5% of them in our other compounds that had both."}, {"for": ["1 × (Cl⁻ added on the polarisation's positive face and H⁺ added on its negative one)", "1 × (F⁻ added on the polarisation's positive face and H⁺ added on its negative one)", "1 × (NH2⁻ added on the polarisation's positive face and H⁺ added on its negative one)", "1 × (O replaced by N on the polarisation's positive face and H⁺ added on its negative one)", "1 × (OH⁻ added on the polarisation's positive face and H⁺ added on its negative one)", "2 × (OH⁻ added on the polarisation's positive face and H⁺ added on its negative one)"], "about": "Single points, in VASP unless another code is named, on r²SCAN+rVV10 structures that the learned potential PET-MAD searched, at 0 K with static nuclei. One-shot HSE06 is HSE06's energy and levels on r²SCAN+rVV10's orbitals, without self-consistency. The crystals' ionisation energies in HSE06, one-shot or self-consistent, against 9 from photoemission on oxides and GaN: 7% off on average (our mark is 10%), and 3 are too large in size; the changes between them are 71% off (mark 50%), and 24 of 27 go the right way. This missed our marks. A search with twice the effort, from another seed, found a lower form, by over 0.02 J/m², in 3 of 34 films with an ending or moved ions that keep their phase. The largest gain was 0.09 J/m², or 8% of their mean surface energy. The records give the forms so found, but a film with no such start may have missed as much. With hydrogen on the faces, the levels depend on which of several nearly tied arrangements is lowest. In 33 of our first 94 watered films with several forms, those within 0.1 eV of each other differed by over 0.5 eV in the vacuum's step, and by up to 1.9 eV, or 30% of an ionisation energy. One-shot gaps are wider than self-consistent ones by 10% in TiO2, 32% in CeO2, and within 5% of them in our other compounds that had both."}, {"for": ["1 × (F⁻ added on the polarisation's positive face and O replaced by F on its negative one)", "1 × (O replaced by N on the polarisation's positive face and O replaced by F on its negative one)", "1 × (O²⁻ added on the polarisation's positive face and O²⁻ taken off on its negative one)", "2 × (F⁻ added on the polarisation's positive face and O replaced by F on its negative one)"], "about": "Single points, in VASP unless another code is named, on r²SCAN+rVV10 structures that the learned potential PET-MAD searched, at 0 K with static nuclei. One-shot HSE06 is HSE06's energy and levels on r²SCAN+rVV10's orbitals, without self-consistency. The crystals' ionisation energies in HSE06, one-shot or self-consistent, against 9 from photoemission on oxides and GaN: 7% off on average (our mark is 10%), and 3 are too large in size; the changes between them are 71% off (mark 50%), and 24 of 27 go the right way. This missed our marks. A search with twice the effort, from another seed, found a lower form, by over 0.02 J/m², in 3 of 34 films with an ending or moved ions that keep their phase. The largest gain was 0.09 J/m², or 8% of their mean surface energy. The records give the forms so found, but a film with no such start may have missed as much. One-shot gaps are wider than self-consistent ones by 10% in TiO2, 32% in CeO2, and within 5% of them in our other compounds that had both."}], "members": [{"member": "nothing", "note": "A film that we count as having left this phase is 0.37 J/m² lower in r²SCAN+rVV10. Its faces have over 11 μC/cm² of uncancelled charge. Any faces with which it leaves its phase are passed over, so its faces needn't be those that it has at other thicknesses."}, {"member": "1 × (Cl⁻ added on the polarisation's positive face and H⁺ added on its negative one)", "note": "The bare film that its change counts from is only metastable, 0.37 J/m² over one that has left the phase, in r²SCAN+rVV10.", "r²SCAN+rVV10": 7.43, "one-shot HSE06": 8.17, "HSE06": 8.16}, {"member": "1 × (F⁻ added on the polarisation's positive face and H⁺ added on its negative one)", "note": "The bare film that its change counts from is only metastable, 0.37 J/m² over one that has left the phase, in r²SCAN+rVV10.", "r²SCAN+rVV10": 7.3, "one-shot HSE06": 8.05, "HSE06": 8.05}, {"member": "1 × (F⁻ added on the polarisation's positive face and O replaced by F on its negative one)", "note": "The bare film that its change counts from is only metastable, 0.37 J/m² over one that has left the phase, in r²SCAN+rVV10.", "r²SCAN+rVV10": 7.51, "one-shot HSE06": 8.26, "HSE06": 8.27}, {"member": "1 × (NH2⁻ added on the polarisation's positive face and H⁺ added on its negative one)", "note": "The bare film that its change counts from is only metastable, 0.37 J/m² over one that has left the phase, in r²SCAN+rVV10.", "r²SCAN+rVV10": 6.54, "one-shot HSE06": 7.29, "HSE06": 7.28}, {"member": "1 × (O replaced by N on the polarisation's positive face and H⁺ added on its negative one)", "note": "The bare film that its change counts from is only metastable, 0.37 J/m² over one that has left the phase, in r²SCAN+rVV10.", "r²SCAN+rVV10": 6.19, "one-shot HSE06": 6.94, "HSE06": 6.87}, {"member": "1 × (O replaced by N on the polarisation's positive face and O replaced by F on its negative one)", "note": "The bare film that its change counts from is only metastable, 0.37 J/m² over one that has left the phase, in r²SCAN+rVV10.", "r²SCAN+rVV10": 6.4, "one-shot HSE06": 7.15, "HSE06": 7.09}, {"member": "1 × (OH⁻ added on the polarisation's positive face and H⁺ added on its negative one)", "note": "The bare film that its change counts from is only metastable, 0.37 J/m² over one that has left the phase, in r²SCAN+rVV10.", "r²SCAN+rVV10": 6.69, "one-shot HSE06": 7.44, "HSE06": 7.43}, {"member": "1 × (O²⁻ added on the polarisation's positive face and O²⁻ taken off on its negative one)", "note": "A film that we count as having left this phase is 0.18 J/m² lower in r²SCAN+rVV10. Its faces have over 11 μC/cm² of uncancelled charge. Any faces with which it leaves its phase are passed over, so its faces needn't be those that it has at other thicknesses. The bare film that its change counts from is only metastable, 0.37 J/m² over one that has left the phase, in r²SCAN+rVV10. It seems to have split into two opposed polar domains, so no shift is given."}, {"member": "2 × (F⁻ added on the polarisation's positive face and O replaced by F on its negative one)", "note": "A film that we count as having left this phase is 0.08 J/m² lower in r²SCAN+rVV10. Its faces have over 11 μC/cm² of uncancelled charge. The bare film that its change counts from is only metastable, 0.37 J/m² over one that has left the phase, in r²SCAN+rVV10. It seems to have split into two opposed polar domains, so no shift is given."}, {"member": "2 × (OH⁻ added on the polarisation's positive face and H⁺ added on its negative one)", "note": "A film that we count as having left this phase is 0.02 J/m² lower in r²SCAN+rVV10. Its faces have over 11 μC/cm² of uncancelled charge. The bare film that its change counts from is only metastable, 0.37 J/m² over one that has left the phase, in r²SCAN+rVV10. It seems to have split into two opposed polar domains, so no shift is given."}], "agreement": {"margin": 0.05, "all methods": {"on_each_member's_sign": {"agree": 7, "disagree": 0}, "on_each_pair's_order": {"agree": 21, "disagree": 0}}, "one-shot HSE06 against r²SCAN+rVV10": {"on_each_member's_sign": {"agree": 7, "disagree": 0}, "on_each_pair's_order": {"agree": 21, "disagree": 0}, "mean_difference": 0.749, "mean_absolute_difference_as_percent_of_the_mean_size": 10.9, "mean_absolute_difference_in_changes_between_members_as_percent_of_their_mean_size": 0.4}, "HSE06 against r²SCAN+rVV10": {"on_each_member's_sign": {"agree": 7, "disagree": 0}, "on_each_pair's_order": {"agree": 21, "disagree": 0}, "mean_difference": 0.727, "mean_absolute_difference_as_percent_of_the_mean_size": 10.6, "mean_absolute_difference_in_changes_between_members_as_percent_of_their_mean_size": 5.5}}}, {"quantity": "the mean surface stress, in N/m", "methods_and_checks": [{"for": ["nothing"], "about": "Single points, in VASP unless another code is named, on r²SCAN+rVV10 structures that the learned potential PET-MAD searched, at 0 K with static nuclei. One-shot HSE06 is HSE06's energy and levels on r²SCAN+rVV10's orbitals, without self-consistency. It hasn't been checked against measurements. A search with twice the effort, from another seed, found a lower form, by over 0.02 J/m², in 0 of 40 bare films that keep their phase. The largest gain was 0.00 J/m², or 0% of their mean surface energy. The records give the forms so found, but a film with no such start may have missed as much."}, {"for": ["1 × (Cl⁻ added on the polarisation's positive face and H⁺ added on its negative one)", "1 × (F⁻ added on the polarisation's positive face and H⁺ added on its negative one)", "1 × (F⁻ added on the polarisation's positive face and O replaced by F on its negative one)", "1 × (NH2⁻ added on the polarisation's positive face and H⁺ added on its negative one)", "1 × (O replaced by N on the polarisation's positive face and H⁺ added on its negative one)", "1 × (O replaced by N on the polarisation's positive face and O replaced by F on its negative one)", "1 × (OH⁻ added on the polarisation's positive face and H⁺ added on its negative one)", "1 × (O²⁻ added on the polarisation's positive face and O²⁻ taken off on its negative one)", "2 × (F⁻ added on the polarisation's positive face and O replaced by F on its negative one)", "2 × (OH⁻ added on the polarisation's positive face and H⁺ added on its negative one)"], "about": "Single points, in VASP unless another code is named, on r²SCAN+rVV10 structures that the learned potential PET-MAD searched, at 0 K with static nuclei. One-shot HSE06 is HSE06's energy and levels on r²SCAN+rVV10's orbitals, without self-consistency. It hasn't been checked against measurements. A search with twice the effort, from another seed, found a lower form, by over 0.02 J/m², in 3 of 34 films with an ending or moved ions that keep their phase. The largest gain was 0.09 J/m², or 8% of their mean surface energy. The records give the forms so found, but a film with no such start may have missed as much."}], "members": [{"member": "nothing", "note": "A film that we count as having left this phase is 0.37 J/m² lower in r²SCAN+rVV10. Its faces have over 11 μC/cm² of uncancelled charge. Any faces with which it leaves its phase are passed over, so its faces needn't be those that it has at other thicknesses."}, {"member": "1 × (Cl⁻ added on the polarisation's positive face and H⁺ added on its negative one)", "note": "The bare film that its change counts from is only metastable, 0.37 J/m² over one that has left the phase, in r²SCAN+rVV10.", "r²SCAN+rVV10": 1.8}, {"member": "1 × (F⁻ added on the polarisation's positive face and H⁺ added on its negative one)", "note": "The bare film that its change counts from is only metastable, 0.37 J/m² over one that has left the phase, in r²SCAN+rVV10.", "r²SCAN+rVV10": 1.78}, {"member": "1 × (F⁻ added on the polarisation's positive face and O replaced by F on its negative one)", "note": "The bare film that its change counts from is only metastable, 0.37 J/m² over one that has left the phase, in r²SCAN+rVV10.", "r²SCAN+rVV10": 1.72}, {"member": "1 × (NH2⁻ added on the polarisation's positive face and H⁺ added on its negative one)", "note": "The bare film that its change counts from is only metastable, 0.37 J/m² over one that has left the phase, in r²SCAN+rVV10.", "r²SCAN+rVV10": 1.81}, {"member": "1 × (O replaced by N on the polarisation's positive face and H⁺ added on its negative one)", "note": "The bare film that its change counts from is only metastable, 0.37 J/m² over one that has left the phase, in r²SCAN+rVV10.", "r²SCAN+rVV10": 1.85}, {"member": "1 × (O replaced by N on the polarisation's positive face and O replaced by F on its negative one)", "note": "The bare film that its change counts from is only metastable, 0.37 J/m² over one that has left the phase, in r²SCAN+rVV10.", "r²SCAN+rVV10": 1.84}, {"member": "1 × (OH⁻ added on the polarisation's positive face and H⁺ added on its negative one)", "note": "The bare film that its change counts from is only metastable, 0.37 J/m² over one that has left the phase, in r²SCAN+rVV10.", "r²SCAN+rVV10": 1.78}, {"member": "1 × (O²⁻ added on the polarisation's positive face and O²⁻ taken off on its negative one)", "note": "A film that we count as having left this phase is 0.18 J/m² lower in r²SCAN+rVV10. Its faces have over 11 μC/cm² of uncancelled charge. Any faces with which it leaves its phase are passed over, so its faces needn't be those that it has at other thicknesses. The bare film that its change counts from is only metastable, 0.37 J/m² over one that has left the phase, in r²SCAN+rVV10. It seems to have split into two opposed polar domains, so no shift is given."}, {"member": "2 × (F⁻ added on the polarisation's positive face and O replaced by F on its negative one)", "note": "A film that we count as having left this phase is 0.08 J/m² lower in r²SCAN+rVV10. Its faces have over 11 μC/cm² of uncancelled charge. The bare film that its change counts from is only metastable, 0.37 J/m² over one that has left the phase, in r²SCAN+rVV10. It seems to have split into two opposed polar domains, so no shift is given."}, {"member": "2 × (OH⁻ added on the polarisation's positive face and H⁺ added on its negative one)", "note": "A film that we count as having left this phase is 0.02 J/m² lower in r²SCAN+rVV10. Its faces have over 11 μC/cm² of uncancelled charge. The bare film that its change counts from is only metastable, 0.37 J/m² over one that has left the phase, in r²SCAN+rVV10. It seems to have split into two opposed polar domains, so no shift is given."}]}, {"quantity": "the vacuum's level beside the polarisation's negative face, over that beside its positive one, in eV", "methods_and_checks": [{"for": ["nothing"], "about": "Single points, in VASP unless another code is named, on r²SCAN+rVV10 structures that the learned potential PET-MAD searched, at 0 K with static nuclei. One-shot HSE06 is HSE06's energy and levels on r²SCAN+rVV10's orbitals, without self-consistency. It hasn't been checked against measurements. A search with twice the effort, from another seed, found a lower form, by over 0.02 J/m², in 0 of 40 bare films that keep their phase. The largest gain was 0.00 J/m², or 0% of their mean surface energy. The records give the forms so found, but a film with no such start may have missed as much."}, {"for": ["1 × (Cl⁻ added on the polarisation's positive face and H⁺ added on its negative one)", "1 × (F⁻ added on the polarisation's positive face and H⁺ added on its negative one)", "1 × (NH2⁻ added on the polarisation's positive face and H⁺ added on its negative one)", "1 × (O replaced by N on the polarisation's positive face and H⁺ added on its negative one)", "1 × (OH⁻ added on the polarisation's positive face and H⁺ added on its negative one)", "2 × (OH⁻ added on the polarisation's positive face and H⁺ added on its negative one)"], "about": "Single points, in VASP unless another code is named, on r²SCAN+rVV10 structures that the learned potential PET-MAD searched, at 0 K with static nuclei. One-shot HSE06 is HSE06's energy and levels on r²SCAN+rVV10's orbitals, without self-consistency. It hasn't been checked against measurements. A search with twice the effort, from another seed, found a lower form, by over 0.02 J/m², in 3 of 34 films with an ending or moved ions that keep their phase. The largest gain was 0.09 J/m², or 8% of their mean surface energy. The records give the forms so found, but a film with no such start may have missed as much. With hydrogen on the faces, the levels depend on which of several nearly tied arrangements is lowest. In 33 of our first 94 watered films with several forms, those within 0.1 eV of each other differed by over 0.5 eV in the vacuum's step, and by up to 1.9 eV, or 30% of an ionisation energy."}, {"for": ["1 × (F⁻ added on the polarisation's positive face and O replaced by F on its negative one)", "1 × (O replaced by N on the polarisation's positive face and O replaced by F on its negative one)", "1 × (O²⁻ added on the polarisation's positive face and O²⁻ taken off on its negative one)", "2 × (F⁻ added on the polarisation's positive face and O replaced by F on its negative one)"], "about": "Single points, in VASP unless another code is named, on r²SCAN+rVV10 structures that the learned potential PET-MAD searched, at 0 K with static nuclei. One-shot HSE06 is HSE06's energy and levels on r²SCAN+rVV10's orbitals, without self-consistency. It hasn't been checked against measurements. A search with twice the effort, from another seed, found a lower form, by over 0.02 J/m², in 3 of 34 films with an ending or moved ions that keep their phase. The largest gain was 0.09 J/m², or 8% of their mean surface energy. The records give the forms so found, but a film with no such start may have missed as much."}], "members": [{"member": "nothing", "note": "A film that we count as having left this phase is 0.37 J/m² lower in r²SCAN+rVV10. Its faces have over 11 μC/cm² of uncancelled charge. Any faces with which it leaves its phase are passed over, so its faces needn't be those that it has at other thicknesses.", "r²SCAN+rVV10": 1.7, "r²SCAN": 1.73, "PBEsol": 1.56, "LDA": 1.57}, {"member": "1 × (Cl⁻ added on the polarisation's positive face and H⁺ added on its negative one)", "note": "The bare film that its change counts from is only metastable, 0.37 J/m² over one that has left the phase, in r²SCAN+rVV10.", "r²SCAN+rVV10": -2.62, "r²SCAN": -2.64, "PBEsol": -2.45, "LDA": -2.4}, {"member": "1 × (F⁻ added on the polarisation's positive face and H⁺ added on its negative one)", "note": "The bare film that its change counts from is only metastable, 0.37 J/m² over one that has left the phase, in r²SCAN+rVV10.", "r²SCAN+rVV10": -2.37, "r²SCAN": -2.39, "PBEsol": -2.23, "LDA": -2.23}, {"member": "1 × (F⁻ added on the polarisation's positive face and O replaced by F on its negative one)", "note": "The bare film that its change counts from is only metastable, 0.37 J/m² over one that has left the phase, in r²SCAN+rVV10.", "r²SCAN+rVV10": -1.96, "r²SCAN": -1.97, "PBEsol": -1.83, "LDA": -1.81}, {"member": "1 × (NH2⁻ added on the polarisation's positive face and H⁺ added on its negative one)", "note": "The bare film that its change counts from is only metastable, 0.37 J/m² over one that has left the phase, in r²SCAN+rVV10.", "r²SCAN+rVV10": -0.84, "r²SCAN": -0.85, "PBEsol": -0.71, "LDA": -0.65}, {"member": "1 × (O replaced by N on the polarisation's positive face and H⁺ added on its negative one)", "note": "The bare film that its change counts from is only metastable, 0.37 J/m² over one that has left the phase, in r²SCAN+rVV10.", "r²SCAN+rVV10": -0.21, "r²SCAN": -0.21, "PBEsol": -0.19, "LDA": -0.2}, {"member": "1 × (O replaced by N on the polarisation's positive face and O replaced by F on its negative one)", "note": "The bare film that its change counts from is only metastable, 0.37 J/m² over one that has left the phase, in r²SCAN+rVV10.", "r²SCAN+rVV10": 0.2, "r²SCAN": 0.21, "PBEsol": 0.21, "LDA": 0.21}, {"member": "1 × (OH⁻ added on the polarisation's positive face and H⁺ added on its negative one)", "note": "The bare film that its change counts from is only metastable, 0.37 J/m² over one that has left the phase, in r²SCAN+rVV10.", "r²SCAN+rVV10": -1.14, "r²SCAN": -1.15, "PBEsol": -0.99, "LDA": -0.96}, {"member": "1 × (O²⁻ added on the polarisation's positive face and O²⁻ taken off on its negative one)", "note": "A film that we count as having left this phase is 0.18 J/m² lower in r²SCAN+rVV10. Its faces have over 11 μC/cm² of uncancelled charge. Any faces with which it leaves its phase are passed over, so its faces needn't be those that it has at other thicknesses. The bare film that its change counts from is only metastable, 0.37 J/m² over one that has left the phase, in r²SCAN+rVV10. It seems to have split into two opposed polar domains, so no shift is given.", "r²SCAN+rVV10": -1.43, "r²SCAN": -1.44, "PBEsol": -1.31, "LDA": -1.31}, {"member": "2 × (F⁻ added on the polarisation's positive face and O replaced by F on its negative one)", "note": "A film that we count as having left this phase is 0.08 J/m² lower in r²SCAN+rVV10. Its faces have over 11 μC/cm² of uncancelled charge. The bare film that its change counts from is only metastable, 0.37 J/m² over one that has left the phase, in r²SCAN+rVV10. It seems to have split into two opposed polar domains, so no shift is given.", "r²SCAN+rVV10": -0.23, "r²SCAN": -0.24, "PBEsol": -0.22, "LDA": -0.22}, {"member": "2 × (OH⁻ added on the polarisation's positive face and H⁺ added on its negative one)", "note": "A film that we count as having left this phase is 0.02 J/m² lower in r²SCAN+rVV10. Its faces have over 11 μC/cm² of uncancelled charge. The bare film that its change counts from is only metastable, 0.37 J/m² over one that has left the phase, in r²SCAN+rVV10. It seems to have split into two opposed polar domains, so no shift is given.", "r²SCAN+rVV10": -0.56, "r²SCAN": -0.56, "PBEsol": -0.51, "LDA": -0.51}], "agreement": {"margin": 0.05, "all methods": {"on_each_member's_sign": {"agree": 11, "disagree": 0}, "on_each_pair's_order": {"agree": 54, "disagree": 0, "too_close_to_tell": 1}}, "r²SCAN against r²SCAN+rVV10": {"on_each_member's_sign": {"agree": 11, "disagree": 0}, "on_each_pair's_order": {"agree": 54, "disagree": 0, "too_close_to_tell": 1}, "mean_difference": -0.00455, "mean_absolute_difference_as_percent_of_the_mean_size": 1.0, "mean_absolute_difference_in_changes_between_members_as_percent_of_their_mean_size": 1.0}, "PBEsol against r²SCAN+rVV10": {"on_each_member's_sign": {"agree": 11, "disagree": 0}, "on_each_pair's_order": {"agree": 54, "disagree": 0, "too_close_to_tell": 1}, "mean_difference": 0.0718, "mean_absolute_difference_as_percent_of_the_mean_size": 8.1, "mean_absolute_difference_in_changes_between_members_as_percent_of_their_mean_size": 7.0}, "LDA against r²SCAN+rVV10": {"on_each_member's_sign": {"agree": 11, "disagree": 0}, "on_each_pair's_order": {"agree": 54, "disagree": 0, "too_close_to_tell": 1}, "mean_difference": 0.0864, "mean_absolute_difference_as_percent_of_the_mean_size": 9.1, "mean_absolute_difference_in_changes_between_members_as_percent_of_their_mean_size": 8.4}}}, {"quantity": "the polar shift in the film's middle, as a percentage of the crystal's", "methods_and_checks": [{"for": ["nothing"], "about": "Single points, in VASP unless another code is named, on r²SCAN+rVV10 structures that the learned potential PET-MAD searched, at 0 K with static nuclei. One-shot HSE06 is HSE06's energy and levels on r²SCAN+rVV10's orbitals, without self-consistency. It hasn't been checked against measurements. A search with twice the effort, from another seed, found a lower form, by over 0.02 J/m², in 0 of 40 bare films that keep their phase. The largest gain was 0.00 J/m², or 0% of their mean surface energy. The records give the forms so found, but a film with no such start may have missed as much."}, {"for": ["1 × (Cl⁻ added on the polarisation's positive face and H⁺ added on its negative one)", "1 × (F⁻ added on the polarisation's positive face and H⁺ added on its negative one)", "1 × (NH2⁻ added on the polarisation's positive face and H⁺ added on its negative one)", "1 × (O replaced by N on the polarisation's positive face and H⁺ added on its negative one)", "1 × (OH⁻ added on the polarisation's positive face and H⁺ added on its negative one)", "2 × (OH⁻ added on the polarisation's positive face and H⁺ added on its negative one)"], "about": "Single points, in VASP unless another code is named, on r²SCAN+rVV10 structures that the learned potential PET-MAD searched, at 0 K with static nuclei. One-shot HSE06 is HSE06's energy and levels on r²SCAN+rVV10's orbitals, without self-consistency. It hasn't been checked against measurements. A search with twice the effort, from another seed, found a lower form, by over 0.02 J/m², in 3 of 34 films with an ending or moved ions that keep their phase. The largest gain was 0.09 J/m², or 8% of their mean surface energy. The records give the forms so found, but a film with no such start may have missed as much. With hydrogen on the faces, the levels depend on which of several nearly tied arrangements is lowest. In 33 of our first 94 watered films with several forms, those within 0.1 eV of each other differed by over 0.5 eV in the vacuum's step, and by up to 1.9 eV, or 30% of an ionisation energy."}, {"for": ["1 × (F⁻ added on the polarisation's positive face and O replaced by F on its negative one)", "1 × (O replaced by N on the polarisation's positive face and O replaced by F on its negative one)", "1 × (O²⁻ added on the polarisation's positive face and O²⁻ taken off on its negative one)", "2 × (F⁻ added on the polarisation's positive face and O replaced by F on its negative one)"], "about": "Single points, in VASP unless another code is named, on r²SCAN+rVV10 structures that the learned potential PET-MAD searched, at 0 K with static nuclei. One-shot HSE06 is HSE06's energy and levels on r²SCAN+rVV10's orbitals, without self-consistency. It hasn't been checked against measurements. A search with twice the effort, from another seed, found a lower form, by over 0.02 J/m², in 3 of 34 films with an ending or moved ions that keep their phase. The largest gain was 0.09 J/m², or 8% of their mean surface energy. The records give the forms so found, but a film with no such start may have missed as much."}], "members": [{"member": "nothing", "note": "A film that we count as having left this phase is 0.37 J/m² lower in r²SCAN+rVV10. Its faces have over 11 μC/cm² of uncancelled charge. Any faces with which it leaves its phase are passed over, so its faces needn't be those that it has at other thicknesses.", "r²SCAN+rVV10": 37.0}, {"member": "1 × (Cl⁻ added on the polarisation's positive face and H⁺ added on its negative one)", "note": "The bare film that its change counts from is only metastable, 0.37 J/m² over one that has left the phase, in r²SCAN+rVV10.", "r²SCAN+rVV10": 106.0}, {"member": "1 × (F⁻ added on the polarisation's positive face and H⁺ added on its negative one)", "note": "The bare film that its change counts from is only metastable, 0.37 J/m² over one that has left the phase, in r²SCAN+rVV10.", "r²SCAN+rVV10": 106.0}, {"member": "1 × (F⁻ added on the polarisation's positive face and O replaced by F on its negative one)", "note": "The bare film that its change counts from is only metastable, 0.37 J/m² over one that has left the phase, in r²SCAN+rVV10.", "r²SCAN+rVV10": 105.0}, {"member": "1 × (NH2⁻ added on the polarisation's positive face and H⁺ added on its negative one)", "note": "The bare film that its change counts from is only metastable, 0.37 J/m² over one that has left the phase, in r²SCAN+rVV10.", "r²SCAN+rVV10": 106.0}, {"member": "1 × (O replaced by N on the polarisation's positive face and H⁺ added on its negative one)", "note": "The bare film that its change counts from is only metastable, 0.37 J/m² over one that has left the phase, in r²SCAN+rVV10.", "r²SCAN+rVV10": 103.0}, {"member": "1 × (O replaced by N on the polarisation's positive face and O replaced by F on its negative one)", "note": "The bare film that its change counts from is only metastable, 0.37 J/m² over one that has left the phase, in r²SCAN+rVV10.", "r²SCAN+rVV10": 103.0}, {"member": "1 × (OH⁻ added on the polarisation's positive face and H⁺ added on its negative one)", "note": "The bare film that its change counts from is only metastable, 0.37 J/m² over one that has left the phase, in r²SCAN+rVV10.", "r²SCAN+rVV10": 106.0}, {"member": "1 × (O²⁻ added on the polarisation's positive face and O²⁻ taken off on its negative one)", "note": "A film that we count as having left this phase is 0.18 J/m² lower in r²SCAN+rVV10. Its faces have over 11 μC/cm² of uncancelled charge. Any faces with which it leaves its phase are passed over, so its faces needn't be those that it has at other thicknesses. The bare film that its change counts from is only metastable, 0.37 J/m² over one that has left the phase, in r²SCAN+rVV10. It seems to have split into two opposed polar domains, so no shift is given."}, {"member": "2 × (F⁻ added on the polarisation's positive face and O replaced by F on its negative one)", "note": "A film that we count as having left this phase is 0.08 J/m² lower in r²SCAN+rVV10. Its faces have over 11 μC/cm² of uncancelled charge. The bare film that its change counts from is only metastable, 0.37 J/m² over one that has left the phase, in r²SCAN+rVV10. It seems to have split into two opposed polar domains, so no shift is given."}, {"member": "2 × (OH⁻ added on the polarisation's positive face and H⁺ added on its negative one)", "note": "A film that we count as having left this phase is 0.02 J/m² lower in r²SCAN+rVV10. Its faces have over 11 μC/cm² of uncancelled charge. The bare film that its change counts from is only metastable, 0.37 J/m² over one that has left the phase, in r²SCAN+rVV10. It seems to have split into two opposed polar domains, so no shift is given."}]}, {"quantity": "the film's energy over the compound's usual crystal, against free HF and H2O at 0 K, in meV per cation", "methods_and_checks": ["Single points, in VASP unless another code is named, on r²SCAN+rVV10 structures that the learned potential PET-MAD searched, at 0 K with static nuclei. One-shot HSE06 is HSE06's energy and levels on r²SCAN+rVV10's orbitals, without self-consistency. It hasn't been checked against measurements. A search with twice the effort, from another seed, found a lower form, by over 0.02 J/m², in 3 of 34 films with an ending or moved ions that keep their phase. The largest gain was 0.09 J/m², or 8% of their mean surface energy. The records give the forms so found, but a film with no such start may have missed as much."], "members": [{"member": "1 × (F⁻ added on the polarisation's positive face and O replaced by F on its negative one)", "note": "The bare film that its change counts from is only metastable, 0.37 J/m² over one that has left the phase, in r²SCAN+rVV10.", "r²SCAN+rVV10": 365.7, "r²SCAN": 313.7, "PBEsol": 302.1, "LDA": 344.5, "one-shot HSE06": 303.8, "HSE06": 303.4}, {"member": "2 × (F⁻ added on the polarisation's positive face and O replaced by F on its negative one)", "note": "A film that we count as having left this phase is 0.08 J/m² lower in r²SCAN+rVV10. Its faces have over 11 μC/cm² of uncancelled charge. The bare film that its change counts from is only metastable, 0.37 J/m² over one that has left the phase, in r²SCAN+rVV10. It seems to have split into two opposed polar domains, so no shift is given.", "r²SCAN+rVV10": 246.3, "r²SCAN": 209.3, "PBEsol": 216.9, "LDA": 228.5, "one-shot HSE06": 229.1, "HSE06": 228.6}], "agreement": {"margin": 3.0, "all methods": {"on_each_member's_sign": {"agree": 2, "disagree": 0}, "on_each_pair's_order": {"agree": 1, "disagree": 0}}, "r²SCAN against r²SCAN+rVV10": {"on_each_member's_sign": {"agree": 2, "disagree": 0}, "on_each_pair's_order": {"agree": 1, "disagree": 0}, "mean_difference": -44.5, "mean_absolute_difference_as_percent_of_the_mean_size": 14.5, "mean_absolute_difference_in_changes_between_members_as_percent_of_their_mean_size": 12.6}, "PBEsol against r²SCAN+rVV10": {"on_each_member's_sign": {"agree": 2, "disagree": 0}, "on_each_pair's_order": {"agree": 1, "disagree": 0}, "mean_difference": -46.5, "mean_absolute_difference_as_percent_of_the_mean_size": 15.2, "mean_absolute_difference_in_changes_between_members_as_percent_of_their_mean_size": 28.6}, "LDA against r²SCAN+rVV10": {"on_each_member's_sign": {"agree": 2, "disagree": 0}, "on_each_pair's_order": {"agree": 1, "disagree": 0}, "mean_difference": -19.5, "mean_absolute_difference_as_percent_of_the_mean_size": 6.4, "mean_absolute_difference_in_changes_between_members_as_percent_of_their_mean_size": 2.8}, "one-shot HSE06 against r²SCAN+rVV10": {"on_each_member's_sign": {"agree": 2, "disagree": 0}, "on_each_pair's_order": {"agree": 1, "disagree": 0}, "mean_difference": -39.5, "mean_absolute_difference_as_percent_of_the_mean_size": 12.9, "mean_absolute_difference_in_changes_between_members_as_percent_of_their_mean_size": 37.4}, "HSE06 against r²SCAN+rVV10": {"on_each_member's_sign": {"agree": 2, "disagree": 0}, "on_each_pair's_order": {"agree": 1, "disagree": 0}, "mean_difference": -40.0, "mean_absolute_difference_as_percent_of_the_mean_size": 13.1, "mean_absolute_difference_in_changes_between_members_as_percent_of_their_mean_size": 37.4}}}, {"quantity": "the energy of the change from the bare film, against free HF and H2O at 0 K, in eV for each pair of charges", "methods_and_checks": ["Single points, in VASP unless another code is named, on r²SCAN+rVV10 structures that the learned potential PET-MAD searched, at 0 K with static nuclei. One-shot HSE06 is HSE06's energy and levels on r²SCAN+rVV10's orbitals, without self-consistency. It hasn't been checked against measurements. A search with twice the effort, from another seed, found a lower form, by over 0.02 J/m², in 3 of 34 films with an ending or moved ions that keep their phase. The largest gain was 0.09 J/m², or 8% of their mean surface energy. The records give the forms so found, but a film with no such start may have missed as much."], "members": [{"member": "1 × (F⁻ added on the polarisation's positive face and O replaced by F on its negative one)", "note": "The bare film that its change counts from is only metastable, 0.37 J/m² over one that has left the phase, in r²SCAN+rVV10.", "r²SCAN+rVV10": -3.853, "r²SCAN": -3.762, "PBEsol": -3.434, "LDA": -3.64, "one-shot HSE06": -3.539, "HSE06": -3.542}, {"member": "2 × (F⁻ added on the polarisation's positive face and O replaced by F on its negative one)", "note": "A film that we count as having left this phase is 0.08 J/m² lower in r²SCAN+rVV10. Its faces have over 11 μC/cm² of uncancelled charge. The bare film that its change counts from is only metastable, 0.37 J/m² over one that has left the phase, in r²SCAN+rVV10. It seems to have split into two opposed polar domains, so no shift is given.", "r²SCAN+rVV10": -2.882, "r²SCAN": -2.717, "PBEsol": -2.398, "LDA": -2.748, "one-shot HSE06": -2.367, "HSE06": -2.369}], "agreement": {"margin": 0.03, "all methods": {"on_each_member's_sign": {"agree": 2, "disagree": 0}, "on_each_pair's_order": {"agree": 1, "disagree": 0}}, "r²SCAN against r²SCAN+rVV10": {"on_each_member's_sign": {"agree": 2, "disagree": 0}, "on_each_pair's_order": {"agree": 1, "disagree": 0}, "mean_difference": 0.128, "mean_absolute_difference_as_percent_of_the_mean_size": 3.8, "mean_absolute_difference_in_changes_between_members_as_percent_of_their_mean_size": 7.6}, "PBEsol against r²SCAN+rVV10": {"on_each_member's_sign": {"agree": 2, "disagree": 0}, "on_each_pair's_order": {"agree": 1, "disagree": 0}, "mean_difference": 0.452, "mean_absolute_difference_as_percent_of_the_mean_size": 13.4, "mean_absolute_difference_in_changes_between_members_as_percent_of_their_mean_size": 6.7}, "LDA against r²SCAN+rVV10": {"on_each_member's_sign": {"agree": 2, "disagree": 0}, "on_each_pair's_order": {"agree": 1, "disagree": 0}, "mean_difference": 0.173, "mean_absolute_difference_as_percent_of_the_mean_size": 5.2, "mean_absolute_difference_in_changes_between_members_as_percent_of_their_mean_size": 8.1}, "one-shot HSE06 against r²SCAN+rVV10": {"on_each_member's_sign": {"agree": 2, "disagree": 0}, "on_each_pair's_order": {"agree": 1, "disagree": 0}, "mean_difference": 0.415, "mean_absolute_difference_as_percent_of_the_mean_size": 12.3, "mean_absolute_difference_in_changes_between_members_as_percent_of_their_mean_size": 20.7}, "HSE06 against r²SCAN+rVV10": {"on_each_member's_sign": {"agree": 2, "disagree": 0}, "on_each_pair's_order": {"agree": 1, "disagree": 0}, "mean_difference": 0.412, "mean_absolute_difference_as_percent_of_the_mean_size": 12.2, "mean_absolute_difference_in_changes_between_members_as_percent_of_their_mean_size": 20.8}}}, {"quantity": "the film's energy over the compound's usual crystal, against free H2O at 0 K, in meV per cation", "methods_and_checks": ["Single points, in VASP unless another code is named, on r²SCAN+rVV10 structures that the learned potential PET-MAD searched, at 0 K with static nuclei. One-shot HSE06 is HSE06's energy and levels on r²SCAN+rVV10's orbitals, without self-consistency. It hasn't been checked against measurements. A search with twice the effort, from another seed, found a lower form, by over 0.02 J/m², in 3 of 34 films with an ending or moved ions that keep their phase. The largest gain was 0.09 J/m², or 8% of their mean surface energy. The records give the forms so found, but a film with no such start may have missed as much."], "members": [{"member": "1 × (OH⁻ added on the polarisation's positive face and H⁺ added on its negative one)", "note": "The bare film that its change counts from is only metastable, 0.37 J/m² over one that has left the phase, in r²SCAN+rVV10.", "r²SCAN+rVV10": 430.0, "r²SCAN": 382.6, "PBEsol": 361.9, "LDA": 397.3, "one-shot HSE06": 371.9, "HSE06": 371.5}, {"member": "2 × (OH⁻ added on the polarisation's positive face and H⁺ added on its negative one)", "note": "A film that we count as having left this phase is 0.02 J/m² lower in r²SCAN+rVV10. Its faces have over 11 μC/cm² of uncancelled charge. The bare film that its change counts from is only metastable, 0.37 J/m² over one that has left the phase, in r²SCAN+rVV10. It seems to have split into two opposed polar domains, so no shift is given.", "r²SCAN+rVV10": 362.6, "r²SCAN": 338.5, "PBEsol": 317.9, "LDA": 312.3, "one-shot HSE06": 356.9, "HSE06": 356.5}], "agreement": {"margin": 3.0, "all methods": {"on_each_member's_sign": {"agree": 2, "disagree": 0}, "on_each_pair's_order": {"agree": 1, "disagree": 0}}, "r²SCAN against r²SCAN+rVV10": {"on_each_member's_sign": {"agree": 2, "disagree": 0}, "on_each_pair's_order": {"agree": 1, "disagree": 0}, "mean_difference": -35.8, "mean_absolute_difference_as_percent_of_the_mean_size": 9.0, "mean_absolute_difference_in_changes_between_members_as_percent_of_their_mean_size": 34.6}, "PBEsol against r²SCAN+rVV10": {"on_each_member's_sign": {"agree": 2, "disagree": 0}, "on_each_pair's_order": {"agree": 1, "disagree": 0}, "mean_difference": -56.4, "mean_absolute_difference_as_percent_of_the_mean_size": 14.2, "mean_absolute_difference_in_changes_between_members_as_percent_of_their_mean_size": 34.7}, "LDA against r²SCAN+rVV10": {"on_each_member's_sign": {"agree": 2, "disagree": 0}, "on_each_pair's_order": {"agree": 1, "disagree": 0}, "mean_difference": -41.5, "mean_absolute_difference_as_percent_of_the_mean_size": 10.5, "mean_absolute_difference_in_changes_between_members_as_percent_of_their_mean_size": 26.1}, "one-shot HSE06 against r²SCAN+rVV10": {"on_each_member's_sign": {"agree": 2, "disagree": 0}, "on_each_pair's_order": {"agree": 1, "disagree": 0}, "mean_difference": -31.9, "mean_absolute_difference_as_percent_of_the_mean_size": 8.0, "mean_absolute_difference_in_changes_between_members_as_percent_of_their_mean_size": 77.7}, "HSE06 against r²SCAN+rVV10": {"on_each_member's_sign": {"agree": 2, "disagree": 0}, "on_each_pair's_order": {"agree": 1, "disagree": 0}, "mean_difference": -32.3, "mean_absolute_difference_as_percent_of_the_mean_size": 8.2, "mean_absolute_difference_in_changes_between_members_as_percent_of_their_mean_size": 77.7}}}, {"quantity": "the energy of the change from the bare film, against free H2O at 0 K, in eV for each pair of charges", "methods_and_checks": ["Single points, in VASP unless another code is named, on r²SCAN+rVV10 structures that the learned potential PET-MAD searched, at 0 K with static nuclei. One-shot HSE06 is HSE06's energy and levels on r²SCAN+rVV10's orbitals, without self-consistency. It hasn't been checked against measurements. A search with twice the effort, from another seed, found a lower form, by over 0.02 J/m², in 3 of 34 films with an ending or moved ions that keep their phase. The largest gain was 0.09 J/m², or 8% of their mean surface energy. The records give the forms so found, but a film with no such start may have missed as much."], "members": [{"member": "1 × (OH⁻ added on the polarisation's positive face and H⁺ added on its negative one)", "note": "The bare film that its change counts from is only metastable, 0.37 J/m² over one that has left the phase, in r²SCAN+rVV10.", "r²SCAN+rVV10": -2.824, "r²SCAN": -2.661, "PBEsol": -2.476, "LDA": -2.794, "one-shot HSE06": -2.449, "HSE06": -2.451}, {"member": "2 × (OH⁻ added on the polarisation's positive face and H⁺ added on its negative one)", "note": "A film that we count as having left this phase is 0.02 J/m² lower in r²SCAN+rVV10. Its faces have over 11 μC/cm² of uncancelled charge. The bare film that its change counts from is only metastable, 0.37 J/m² over one that has left the phase, in r²SCAN+rVV10. It seems to have split into two opposed polar domains, so no shift is given.", "r²SCAN+rVV10": -1.952, "r²SCAN": -1.683, "PBEsol": -1.59, "LDA": -2.078, "one-shot HSE06": -1.345, "HSE06": -1.346}], "agreement": {"margin": 0.03, "all methods": {"on_each_member's_sign": {"agree": 2, "disagree": 0}, "on_each_pair's_order": {"agree": 1, "disagree": 0}}, "r²SCAN against r²SCAN+rVV10": {"on_each_member's_sign": {"agree": 2, "disagree": 0}, "on_each_pair's_order": {"agree": 1, "disagree": 0}, "mean_difference": 0.216, "mean_absolute_difference_as_percent_of_the_mean_size": 9.0, "mean_absolute_difference_in_changes_between_members_as_percent_of_their_mean_size": 12.2}, "PBEsol against r²SCAN+rVV10": {"on_each_member's_sign": {"agree": 2, "disagree": 0}, "on_each_pair's_order": {"agree": 1, "disagree": 0}, "mean_difference": 0.355, "mean_absolute_difference_as_percent_of_the_mean_size": 14.9, "mean_absolute_difference_in_changes_between_members_as_percent_of_their_mean_size": 1.6}, "LDA against r²SCAN+rVV10": {"on_each_member's_sign": {"agree": 2, "disagree": 0}, "on_each_pair's_order": {"agree": 1, "disagree": 0}, "mean_difference": -0.048, "mean_absolute_difference_as_percent_of_the_mean_size": 3.3, "mean_absolute_difference_in_changes_between_members_as_percent_of_their_mean_size": 17.9}, "one-shot HSE06 against r²SCAN+rVV10": {"on_each_member's_sign": {"agree": 2, "disagree": 0}, "on_each_pair's_order": {"agree": 1, "disagree": 0}, "mean_difference": 0.491, "mean_absolute_difference_as_percent_of_the_mean_size": 20.6, "mean_absolute_difference_in_changes_between_members_as_percent_of_their_mean_size": 26.6}, "HSE06 against r²SCAN+rVV10": {"on_each_member's_sign": {"agree": 2, "disagree": 0}, "on_each_pair's_order": {"agree": 1, "disagree": 0}, "mean_difference": 0.489, "mean_absolute_difference_as_percent_of_the_mean_size": 20.5, "mean_absolute_difference_in_changes_between_members_as_percent_of_their_mean_size": 26.7}}}]}